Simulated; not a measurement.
{"property": "core-level binding energies and their shifts (XPS)", "surface": "hydroxylated monoclinic ZrO₂(-111), with 4.5 bridging OH per nm²", "species": "What this step leaves on the surface.", "step": "Oxidant's insertion, on hydroxylated monoclinic ZrO₂(-111), with 4.5 bridging OH per nm²: first ZrCp(NMe₂)₃ binds at O–H and loses NMe₂ as HNMe₂; and in this step O₃ enters a C–H bond of the grafted group's NMe₂", "equation": "O–Zr(C₅H₅)(NMe₂)₂* + O₃ → O–Zr(C₅H₅)(NMe₂)(NMeCH₂–OOOH)*", "notation": "A star marks what is bound to the surface. The atoms before a grafted atom count the surface's hydrogens that its ligands have taken, and it may be bonded to more. Cp is cyclopentadienyl and NMe₂ is dimethylamido.", "molecules": ["ZrCp(NMe₂)₃, (cyclopentadienyl)tris(dimethylamido)zirconium", "O₃, ozone"], "structure_from": "r²SCAN+rVV10 in our DFT code relaxed it, after a search with a learned potential. In that functional the step's energy is -3.07 eV, where a negative one is downhill. That doesn't show that the step occurs, and the product may have lower forms.", "series": ["Core levels after a step on several surfaces: first ZrCp(NMe₂)₃ binds at X–H and loses NMe₂ as HNMe₂; and in this step O₃ enters a C–H bond of the grafted group's NMe₂, changing the surface", "Core levels after a step on hydroxylated monoclinic ZrO₂(-111), with 4.5 bridging OH per nm²: first a precursor of Zr binds at O–H and loses NMe₂ as HNMe₂; and in this step O₃ enters a C–H bond of the grafted group's NMe₂, changing the rest of the precursor"], "slab": "The slab was cut from the bulk crystal, with 3 trilayers, of which the lowest is held. Water was split on it, at places that were sought with the learned potential PET-MAD and ranked in r²SCAN+rVV10. Its back has the same ending, which is held too. Here its cell has 81 O, 37 Zr, 28 H, 9 C and 2 N in all, on 1.33 nm², which makes 0.75 of the added species per nm². Every OH bridges two Zr, whereas half of those on the like face of HfO₂ are terminal, so the two differ in their sites as well as their cation.", "definition": "A binding energy is the energy that takes one electron out of that atom's core shell, with the other electrons relaxed and the nuclei held, as in the main line of an X-ray photoelectron spectrum (XPS). It counts from the clean face's vacuum level, with the substrate's own lines held where they are on the clean face, as spectra are aligned in practice. A measured spectrum counts from the sample's Fermi level, and so lies several eV lower, so it's the distances between the lines here, the substrate's included, that compare with one. A shift is this line less the other, so that a positive one is a higher binding energy. Its initial-state part is the change in the depth of the shell's Kohn–Sham level without a hole, and its final-state part is the rest, which is negative where the hole is better screened. Satellites, multiplets and vibrations are left out.", "method": "Plane-wave PAW DFT in VASP 6.6.1, in r²SCAN, HSE06 and PBEsol, all on that one structure, with a cutoff of 450 eV, real-space projectors, Gaussian smearing of 0.05 eV, the Γ point, and the Coulomb kernel cut off across the vacuum. The PAW files are O, Zr_sv, H, C and N_GW. Each energy is the difference of two self-consistent total energies, with and without the hole (ΔSCF). The hole is spherical and has no spin, and the rest of the core is frozen. The runs have no spin. The electron leaves the slab. Our own classical correction turns the thin slab, with a hole in every cell, into a thick solid with one hole. It treats the hole as a charge in a layered dielectric (after Komsa and Pasquarello, Phys. Rev. Lett. 110, 095505, 2013), whose permittivity is the slab's own answer to a field in r²SCAN. With a hole the bands' fillings are held, with few or no empty bands, so VASP's warnings of too few bands and of their order are expected. The energy is minimised until a step gains under 3 meV, or for at most 16 steps (twice, if those still gain over 30), in PBEsol from the ground state's orbitals, and then in each other functional from the last one's. That aims at the state which grows out of the ground state, though where the hole pulls an empty level down, electrons can drift into it. Charges are Bader's, from critic2, and count the hole's own. They're only a rough guide to a shift, since a hole makes its atom's basin swell, and the border between two atoms of one element moves easily. So a species' gain of Bader electrons overstates what the hole draws from the slab, most of all where its atom is bonded to the surface. A bond here is a distance within about 0.4 Å of the sum of two covalent radii.", "scale": "The calculation gives only differences, so each functional is made to match one measured line of each element, which no shift depends on: Zr 3d5/2 at 178.8 eV from the Fermi level in zirconium (as given by the X-Ray Data Booklet), with HSE06 made to match r²SCAN on ZrCl4 gas instead; O 1s at 539.9 eV in H2O gas (as given by Ozaki et al., 2016); N 1s at 405.52 eV in NH3 gas (as given by Jana and Herbert, 2023); C 1s at 290.84 eV in CH4 gas (as given by Wang and Chong, 2025). ", "known_errors": "Our lab check was on OH, water and small molecules on oxides, half of them on TiO₂. r²SCAN missed 14 measured shifts between two lines of one element in one sample by 0.30 eV on average, or 11% of their mean size (HSE06 by 0.31 eV and PBEsol by 0.29 eV), and by 1.1 at most, and had the right sign in 14 of the 14 of 0.2 eV or more. It missed 4 distances between lines of unlike elements by 0.34 eV on average, or 0.16% (HSE06 by 0.26 eV and PBEsol by 0.53 eV), and by 0.5 at most. That met our own marks. It had no case like this one, with such a species on this sort of substrate, so these values' errors may be larger. A transition metal's own line in a compound is less sure: r²SCAN missed 6 measured shifts of Ti, Cr, Fe and Co between gases by 0.45 eV on average, or 18% (HSE06 by 0.30 eV). The scale of Zr is set in a metallic crystal, and carries over to other materials less well. On such scales r²SCAN's binding energies of gases were off from measurements by -0.1 to +0.1 eV for Sn, -1.2 to -0.3 eV for Ti, -1.1 to -0.3 eV for Cr, +0.3 to +0.4 eV for Fe and +0.2 to +0.9 eV for Co (at most 0.3%), and no other element was tested. A distance between such a line and another element's has that error too, and shifts between like compounds should be surer. On the molecules by which we chose the PAW files, r²SCAN's shifts differed on average from those of all-electron PySCF, whose whole core relaxes, by 0.05 eV for Zr (2%; 4 molecules; 0.05 eV in the final-state part alone), 0.03 eV for O (2%; 8 molecules; 0.05 eV in the final-state part alone), 0.04 eV for N (1%; 8 molecules; 0.02 eV in the final-state part alone) and 0.05 eV for C (1%; 10 molecules; 0.03 eV in the final-state part alone). In tests on a few insulators and semiconductors, a line moved by 0.03 eV on average and 0.16 at most with the holes twice as far apart, at the same coverage (21 holes, in PBEsol); by 0.03 eV on average and 0.10 at most with a thicker slab (9 holes, in PBEsol); by 0.01 eV on average and 0.08 at most with a finer k-mesh (15 holes, in PBEsol); by 0.03 eV on average and 0.13 at most with a cutoff of 600 eV and exact projectors (9 holes, in r²SCAN). Between our thin slabs of one compound, the distance of the substrate's own lines from each other varies by up to about 0.4 eV (0.7 in SrTiO₃). No shift of a surface species from a free molecule was checked against measurements, and such a one also has the error of the face's vacuum level. The lines are for this coverage, and include the field of the species in the other cells. In three PBEsol tests outside metals, a quarter of the coverage moved a line by 0.14 to 0.37 eV, or 14 to 27% of the species' change to the vacuum level. A line also depends on its structure: bonds 0.02 Å shorter moved one molecule's Hf 4f by 0.22 eV.", "doubts_on_the_structure": ["Each line's atom is described by its bonds in the structure that was used."], "not_calculated": "The lines of 1 further sort of atom in or beside the species.", "substrate": {"about": "Its own lines are of a hole on one atom near the clean slab's middle, which is only 5 Å under its outermost atoms, moved by their initial-state shifts to the mean of that element's atoms there.", "binding_energy_eV": {"Zr 3d5/2": {"r²SCAN": 186.1, "HSE06": 186.12, "PBEsol": 185.78}, "O 1s": {"r²SCAN": 534.66, "HSE06": 534.63, "PBEsol": 534.83}}, "standard_deviation_of_those_atoms'_levels_in_r²SCAN_eV": {"Zr": 0.05, "O": 0.22}, "electronic_permittivity_in_the_slab's_middle_in_r²SCAN": 4.9, "change_of_the_vacuum_level_from_the_clean_face's_in_r²SCAN_eV": 0.06}, "lines": [{"line": "Zr 3d5/2", "atom": "Zr1", "which_is": "Zr in C9H17N2O3Zr, bonded to 2 N and 5 C, and to 2 O of the surface", "atoms_like_it_with_itself": 1, "bond_lengths_ang": {"N": [2.25, 2.36], "C": [2.58, 2.59, 2.59, 2.61, 2.63], "surface O": [1.93, 2.16]}, "height_over_the_clean_face's_outermost_heavy_atom_ang": 1.2, "binding_energy_eV": {"r²SCAN": 185.76, "HSE06": 185.71, "PBEsol": 185.5}, "shifts": [{"from": "the substrate's own line", "eV": {"r²SCAN": -0.34, "HSE06": -0.41, "PBEsol": -0.28}, "initial-state_part_in_r²SCAN_eV": -0.12, "final-state_part_in_r²SCAN_eV": -0.22}, {"from": "free ZrCp(NMe2)3's Zr bonded to 3 N and 5 C", "eV": {"r²SCAN": 0.3, "HSE06": 0.32, "PBEsol": 0.32}, "initial-state_part_in_r²SCAN_eV": 1.26, "final-state_part_in_r²SCAN_eV": -0.96}], "in_r²SCAN": {"bader_charge_without_and_with_the_hole_e": [2.36, 2.25], "species'_gain_of_bader_electrons_with_the_hole": 0.41, "correction_for_the_hole's_images_already_included_eV": 2.72}}, {"line": "O 1s", "atom": "O2", "which_is": "O in C9H17N2O3Zr, bonded to C and O, and to Zr of the surface", "atoms_like_it_with_itself": 1, "bond_lengths_ang": {"C": [1.49], "O": [1.49], "surface Zr": [2.35]}, "height_over_the_clean_face's_outermost_heavy_atom_ang": 0.4, "doubt": "Its energy was slow to settle, probably as electrons drifted into a level that the hole pulls down. So every functional's value may include some or all of that transfer, and a measured line may be split, or lie higher. ", "binding_energy_eV": {"r²SCAN": 537.9, "HSE06": 538.1, "PBEsol": 537.92}, "shifts": [{"from": "the substrate's own line", "eV": {"r²SCAN": 3.24, "HSE06": 3.47, "PBEsol": 3.09}, "initial-state_part_in_r²SCAN_eV": 3.03, "final-state_part_in_r²SCAN_eV": 0.21}, {"from": "free O3's O bonded to O", "eV": {"r²SCAN": -3.85, "HSE06": -3.65, "PBEsol": -3.86}, "initial-state_part_in_r²SCAN_eV": -0.92, "final-state_part_in_r²SCAN_eV": -2.93}], "in_r²SCAN": {"bader_charge_without_and_with_the_hole_e": [-0.66, -0.42], "species'_gain_of_bader_electrons_with_the_hole": 0.24, "correction_for_the_hole's_images_already_included_eV": 2.6}}, {"line": "N 1s", "atom": "N3", "which_is": "N in C9H17N2O3Zr, bonded to 2 C and Zr, and to Zr of the surface", "atoms_like_it_with_itself": 2, "bond_lengths_ang": {"C": [1.43, 1.47], "Zr": [2.36], "surface Zr": [2.43]}, "height_over_the_clean_face's_outermost_heavy_atom_ang": 0.9, "binding_energy_eV": {"r²SCAN": 402.72, "HSE06": 402.81, "PBEsol": 402.89}, "shifts": [{"from": "free ZrCp(NMe2)3's N bonded to 2 C and Zr (the mean of 3 such atoms, at 402.79 eV in r²SCAN, which lie from 402.59 to 402.92)", "eV": {"r²SCAN": -0.07, "HSE06": 0.0, "PBEsol": -0.1}, "initial-state_part_in_r²SCAN_eV": 0.97, "final-state_part_in_r²SCAN_eV": -1.04}], "in_r²SCAN": {"bader_charge_without_and_with_the_hole_e": [-1.32, -1.23], "species'_gain_of_bader_electrons_with_the_hole": 0.22, "range_of_the_like_atoms'_initial-state_shifts_from_this_one_eV": [0.0, 0.08], "correction_for_the_hole's_images_already_included_eV": 2.62}}, {"line": "C 1s", "atom": "C4", "which_is": "C in C9H17N2O3Zr, bonded to 2 H, N and O", "atoms_like_it_with_itself": 1, "bond_lengths_ang": {"H": [1.09, 1.1], "N": [1.43], "O": [1.49]}, "height_over_the_clean_face's_outermost_heavy_atom_ang": 1.1, "binding_energy_eV": {"r²SCAN": 291.49, "HSE06": 291.66, "PBEsol": 291.38}, "shifts": [{"from": "free ZrCp(NMe2)3's C bonded to 3 H and N", "eV": {"r²SCAN": 0.68, "HSE06": 0.86, "PBEsol": 0.58}, "initial-state_part_in_r²SCAN_eV": 2.07, "final-state_part_in_r²SCAN_eV": -1.39}], "in_r²SCAN": {"bader_charge_without_and_with_the_hole_e": [0.72, -0.33], "species'_gain_of_bader_electrons_with_the_hole": 0.19, "correction_for_the_hole's_images_already_included_eV": 2.63}}, {"line": "O 1s", "atom": "O5", "which_is": "O in C9H17N2O3Zr, bonded to 2 O", "atoms_like_it_with_itself": 1, "bond_lengths_ang": {"O": [1.39, 1.49]}, "height_over_the_clean_face's_outermost_heavy_atom_ang": 1.3, "doubt": "Its energy was slow to settle, probably as electrons drifted into a level that the hole pulls down. So every functional's value may include some or all of that transfer, and a measured line may be split, or lie higher. ", "binding_energy_eV": {"r²SCAN": 539.18, "HSE06": 539.48, "PBEsol": 539.21}, "shifts": [{"from": "the substrate's own line", "eV": {"r²SCAN": 4.52, "HSE06": 4.85, "PBEsol": 4.38}, "initial-state_part_in_r²SCAN_eV": 4.04, "final-state_part_in_r²SCAN_eV": 0.48}, {"from": "free O3's O bonded to 2 O", "eV": {"r²SCAN": -8.12, "HSE06": -8.04, "PBEsol": -8.05}, "initial-state_part_in_r²SCAN_eV": -4.92, "final-state_part_in_r²SCAN_eV": -3.2}], "in_r²SCAN": {"bader_charge_without_and_with_the_hole_e": [-0.1, -0.04], "species'_gain_of_bader_electrons_with_the_hole": 0.3, "correction_for_the_hole's_images_already_included_eV": 2.6}}, {"line": "O 1s", "atom": "O6", "which_is": "O in C9H17N2O3Zr, bonded to H and O", "atoms_like_it_with_itself": 1, "bond_lengths_ang": {"H": [1.04], "O": [1.39]}, "hydrogen_bonds": ["donated to O, 1.53 Å from the H"], "height_over_the_clean_face's_outermost_heavy_atom_ang": 2.2, "doubt": "Its energy was slow to settle, probably as electrons drifted into a level that the hole pulls down. So every functional's value may include some or all of that transfer, and a measured line may be split, or lie higher. ", "binding_energy_eV": {"r²SCAN": 537.73, "HSE06": 537.86, "PBEsol": 537.71}, "shifts": [{"from": "the substrate's own line", "eV": {"r²SCAN": 3.07, "HSE06": 3.23, "PBEsol": 2.88}, "initial-state_part_in_r²SCAN_eV": 1.95, "final-state_part_in_r²SCAN_eV": 1.12}, {"from": "free O3's O bonded to O", "eV": {"r²SCAN": -4.02, "HSE06": -3.89, "PBEsol": -4.06}, "initial-state_part_in_r²SCAN_eV": -2.0, "final-state_part_in_r²SCAN_eV": -2.02}], "in_r²SCAN": {"bader_charge_without_and_with_the_hole_e": [-0.58, -0.33], "species'_gain_of_bader_electrons_with_the_hole": 0.22, "correction_for_the_hole's_images_already_included_eV": 2.65}}, {"line": "C 1s", "atom": "C7", "which_is": "C in C9H17N2O3Zr, bonded to 3 H and N", "atoms_like_it_with_itself": 3, "bond_lengths_ang": {"H": [1.09, 1.1, 1.1], "N": [1.47]}, "height_over_the_clean_face's_outermost_heavy_atom_ang": 1.5, "binding_energy_eV": {"r²SCAN": 289.95, "HSE06": 289.99, "PBEsol": 289.91}, "shifts": [{"from": "free ZrCp(NMe2)3's C bonded to 3 H and N", "eV": {"r²SCAN": -0.86, "HSE06": -0.82, "PBEsol": -0.89}, "initial-state_part_in_r²SCAN_eV": 0.35, "final-state_part_in_r²SCAN_eV": -1.21}], "in_r²SCAN": {"bader_charge_without_and_with_the_hole_e": [0.33, -0.78], "species'_gain_of_bader_electrons_with_the_hole": 0.17, "range_of_the_like_atoms'_initial-state_shifts_from_this_one_eV": [-0.07, 0.28], "correction_for_the_hole's_images_already_included_eV": 2.67}}, {"line": "C 1s", "atom": "C8", "which_is": "C in C9H17N2O3Zr, bonded to H, 2 C and Zr", "atoms_like_it_with_itself": 5, "bond_lengths_ang": {"H": [1.08], "C": [1.4, 1.42], "Zr": [2.59]}, "height_over_the_clean_face's_outermost_heavy_atom_ang": 3.2, "binding_energy_eV": {"r²SCAN": 289.12, "HSE06": 289.21, "PBEsol": 289.21}, "shifts": [{"from": "free ZrCp(NMe2)3's C bonded to H, 2 C and Zr", "eV": {"r²SCAN": -0.72, "HSE06": -0.73, "PBEsol": -0.69}, "initial-state_part_in_r²SCAN_eV": 0.18, "final-state_part_in_r²SCAN_eV": -0.9}], "in_r²SCAN": {"bader_charge_without_and_with_the_hole_e": [-0.15, -1.29], "species'_gain_of_bader_electrons_with_the_hole": 0.2, "range_of_the_like_atoms'_initial-state_shifts_from_this_one_eV": [-0.07, 0.09], "correction_for_the_hole's_images_already_included_eV": 2.88}}, {"line": "Zr 3d5/2", "atom": "Zr9", "which_is": "surface Zr bonded to 6 O, and to O of the species", "atoms_like_it_with_itself": 1, "bond_lengths_ang": {"O": [2.06, 2.12, 2.15, 2.15, 2.18, 2.18], "species O": [2.35]}, "height_over_the_clean_face's_outermost_heavy_atom_ang": -1.8, "binding_energy_eV": {"r²SCAN": 186.25, "HSE06": 186.3, "PBEsol": 185.91}, "shifts": [{"from": "the substrate's own line", "eV": {"r²SCAN": 0.14, "HSE06": 0.18, "PBEsol": 0.13}, "initial-state_part_in_r²SCAN_eV": 0.12, "final-state_part_in_r²SCAN_eV": 0.02}], "in_r²SCAN": {"bader_charge_without_and_with_the_hole_e": [2.65, 2.69], "correction_for_the_hole's_images_already_included_eV": 2.38}}, {"line": "O 1s", "atom": "O10", "which_is": "surface O bonded to 3 Zr, and to Zr of the species", "atoms_like_it_with_itself": 1, "bond_lengths_ang": {"Zr": [2.22, 2.24, 2.38], "species Zr": [2.16]}, "height_over_the_clean_face's_outermost_heavy_atom_ang": -0.8, "binding_energy_eV": {"r²SCAN": 534.58, "HSE06": 534.59, "PBEsol": 534.76}, "shifts": [{"from": "the substrate's own line", "eV": {"r²SCAN": -0.08, "HSE06": -0.05, "PBEsol": -0.07}, "initial-state_part_in_r²SCAN_eV": 0.01, "final-state_part_in_r²SCAN_eV": -0.09}], "in_r²SCAN": {"bader_charge_without_and_with_the_hole_e": [-1.36, -0.84], "correction_for_the_hole's_images_already_included_eV": 2.49}}, {"line": "Zr 3d5/2", "atom": "Zr11", "which_is": "surface Zr bonded to 6 O, and to N of the species", "atoms_like_it_with_itself": 1, "bond_lengths_ang": {"O": [2.07, 2.07, 2.09, 2.17, 2.22, 2.26], "species N": [2.43]}, "height_over_the_clean_face's_outermost_heavy_atom_ang": -1.5, "binding_energy_eV": {"r²SCAN": 185.87, "HSE06": 185.89, "PBEsol": 185.56}, "shifts": [{"from": "the substrate's own line", "eV": {"r²SCAN": -0.23, "HSE06": -0.24, "PBEsol": -0.22}, "initial-state_part_in_r²SCAN_eV": -0.23, "final-state_part_in_r²SCAN_eV": 0.0}], "in_r²SCAN": {"bader_charge_without_and_with_the_hole_e": [2.63, 2.67], "correction_for_the_hole's_images_already_included_eV": 2.41}}, {"line": "Zr 3d5/2", "atom": "Zr12", "which_is": "surface Zr bonded to 6 O, and to N of the species", "atoms_like_it_with_itself": 1, "bond_lengths_ang": {"O": [2.08, 2.12, 2.16, 2.19, 2.23, 2.24], "species N": [2.47]}, "height_over_the_clean_face's_outermost_heavy_atom_ang": -1.2, "binding_energy_eV": {"r²SCAN": 186.29, "HSE06": 186.33, "PBEsol": 185.96}, "shifts": [{"from": "the substrate's own line", "eV": {"r²SCAN": 0.19, "HSE06": 0.21, "PBEsol": 0.18}, "initial-state_part_in_r²SCAN_eV": 0.24, "final-state_part_in_r²SCAN_eV": -0.05}], "in_r²SCAN": {"bader_charge_without_and_with_the_hole_e": [2.65, 2.67], "correction_for_the_hole's_images_already_included_eV": 2.44}}, {"line": "O 1s", "atom": "O13", "which_is": "surface O bonded to Zr, and to Zr of the species", "atoms_like_it_with_itself": 1, "bond_lengths_ang": {"Zr": [2.03], "species Zr": [1.93]}, "hydrogen_bonds": ["accepted from O, 2.26 Å from the H"], "height_over_the_clean_face's_outermost_heavy_atom_ang": 0.4, "binding_energy_eV": {"r²SCAN": 534.18, "HSE06": 534.11, "PBEsol": 534.35}, "shifts": [{"from": "the substrate's own line", "eV": {"r²SCAN": -0.48, "HSE06": -0.52, "PBEsol": -0.48}, "initial-state_part_in_r²SCAN_eV": -0.37, "final-state_part_in_r²SCAN_eV": -0.11}], "in_r²SCAN": {"bader_charge_without_and_with_the_hole_e": [-1.22, -0.77], "correction_for_the_hole's_images_already_included_eV": 2.58}}], "agreement_of_the_functionals": {"shifts_whose_sign_they_agree_on": 15, "shifts_whose_sign_they_disagree_on": 0, "other_shifts_within_0.1_eV_of_zero_in_one_or_more": 2, "their_mean_span": "0.15 eV, or 8% of the shifts' mean size"}, "clean_face's_top_atoms'_binding_energies_in_r²SCAN_eV": ["O bonded to H and 2 Zr, 0.0 Å deep: 535.68", "O bonded to H and 2 Zr, 0.3 Å deep: 536.22", "Zr bonded to 7 O, 1.2 Å deep: 186.55", "O bonded to 3 Zr, 1.2 Å deep: 534.07", "Zr bonded to 6 O, 1.7 Å deep: 185.88", "O bonded to 4 Zr, 2.6 Å deep: 534.58", "Zr bonded to 7 O, 2.0 Å deep: 186.24", "O bonded to 3 Zr, 1.8 Å deep: 534.34", "O bonded to 3 Zr, 2.8 Å deep: 534.17"], "structure": {"about": "In Å, with z along the outward normal. The atoms with lines are numbered, and the rest of the species and the slab's nearest atoms follow.", "cell_ang": [[11.97, 0.0, 0.0], [-4.981, 11.115, 0.0], [0.0, 0.0, 25.0]], "atoms": ["Zr1 0.00 0.00 0.00", "O2 3.71 -2.38 -0.81", "N3 1.33 -1.91 -0.40", "C4 2.68 -1.55 -0.12", "O5 4.17 -3.51 0.05", "O6 5.08 -3.00 0.96", "C7 1.05 -3.20 0.25", "C8 -0.77 -1.49 1.97", "Zr9 4.00 -3.12 -3.02", "O10 0.55 0.17 -2.08", "Zr11 0.92 -1.90 -2.79", "Zr12 1.42 2.20 -2.46", "O13 -1.71 0.13 -0.88", "C -1.81 -0.56 1.82", "C -1.31 0.71 2.14", "C 0.05 0.56 2.53", "C 0.39 -0.80 2.42", "H -2.81 -0.77 1.45", "H -1.86 1.63 2.10", "H 0.70 1.34 2.88", "H 1.34 -1.25 2.67", "H -0.87 -2.56 1.83", "H 2.97 -1.66 0.93", "H 5.82 -2.57 0.37", "H 2.91 -0.55 -0.48", "H 1.66 -3.99 -0.21", "H 1.32 -3.19 1.31", "H 0.01 -3.47 0.14", "C -0.17 3.09 0.34", "N 0.83 2.09 -0.06", "C 2.04 2.36 0.73", "H 0.17 4.10 0.10", "H -0.35 3.04 1.42", "H -1.12 2.93 -0.17", "H 2.64 3.17 0.30", "H 1.78 2.67 1.75", "H 2.68 1.47 0.81", "O 6.69 -1.56 -0.38", "H 6.24 -0.73 -0.18", "Zr -1.67 0.55 -2.87", "O 2.07 -3.73 -2.69", "O 3.19 1.18 -1.57", "O 0.90 -2.23 -4.83", "O -0.36 -3.42 -2.21", "O 2.42 1.34 -4.06", "O 2.90 -1.27 -2.99", "O 4.40 -5.11 -3.62", "O 2.82 3.78 -2.41", "O 5.98 -3.58 -2.30", "O 0.32 4.04 -2.22", "H 3.76 1.76 -1.05", "O 3.64 -3.15 -5.17", "O 5.29 -1.52 -3.78", "O -0.38 2.11 -3.70", "H 2.91 -5.66 -0.95", "O -1.14 -1.36 -3.57", "H -2.71 -1.89 -1.00", "H -1.83 -4.96 -0.88", "O 2.38 -6.23 -1.52", "O -3.64 -0.02 -2.84", "Zr 0.61 -5.33 -2.51"]}, "run_times": ["the ground state of a slab in VASP, in PBEsol and then r²SCAN and then HSE06, with its answer to a field (157 atoms): 3,321 s on 16 vCPUs (Intel Xeon).", "a core hole of a slab in VASP, in PBEsol and then r²SCAN and then HSE06, 13 runs (157 atoms): 1,774 to 3,024 s each on 16 vCPUs (AMD EPYC, Intel Xeon)."]}